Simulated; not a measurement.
{"formula": "MgAg2Bi", "space_group": "P4/mmm", "property": "electric field gradients and quadrupole couplings", "method": {"name": "r²SCAN", "program": "dft", "known_error": "In our tests on 74 crystals, 83 quadrupole couplings of various elements lay typically 10% from the measured ones, and within 25% four times in five, though small ones can be far off."}, "notes": ["The gradients are for atoms at rest. Vzz is the tensor's principal value of largest size. A coupling is the size of eQVzz/h, for the isotope's tabulated quadrupole moment Q (Stone, IAEA, INDC(NDS)-0833, 2021, and for Bi arXiv:2503.19488). The gradients are calculated with harder PAW data than usual, which can change the gradients at elements other than Bi by about a tenth.", "Spin–orbit coupling is left out, which can move the gradients at and beside Bi. In our tests it moved some heavy elements' by next to nothing, and Bi's in Bi₂Se₃ by over half."], "caution": "Some of these results are doubtful; see the notes after them.", "structure": {"cell": {"a": 3.619, "c": 6.509}, "sites": [["Mg", "1a", 0, 0, 0], ["Ag", "2h", 0.5, 0.5, 0.2135], ["Bi", "1b", 0, 0, 0.5]], "relaxed_in": "r²SCAN", "starting_structure": "a calculated one from the Alexandria database"}, "values": {"sites": {"Mg": {"Vzz_1e21_V_per_m2": 0.89, "asymmetry": 0.0, "isotope": "25Mg", "quadrupole_coupling_size_MHz": 4.27, "highest_NQR_line_MHz": 1.28}, "Ag": {"Vzz_1e21_V_per_m2": -6.92, "asymmetry": 0.0}, "Bi": {"Vzz_1e21_V_per_m2": -34.7, "asymmetry": 0.0, "Vzz_axis": "along c (towards a neighbouring Mg)", "isotope": "209Bi", "quadrupole_coupling_size_MHz": 354, "highest_NQR_line_MHz": 59.0}}}, "ground_state": {"method": "r²SCAN", "program": "dft", "energy_above_hull_meV_per_atom": 110, "magnetic_order": "none"}, "notes_on_the_results": {"notes": ["By Löwdin's projections, Bi's p orbital along the axis of Vzz holds 1.45 electrons, and the two across it 1.18 each on average. These counts move charge from anions to cations, so they compare only between sites with like neighbours, and to about 0.03 electron. In our tests such counts followed large changes of a gradient, but not always those of about 10%.", "At Mg and Ag, a coarser mesh of k-points may change the gradient by up to a quarter, or by 0.04 × 10²¹ V/m² where it is small."]}, "run_times": {"this_property": ["r²SCAN single point with electric field gradients (4 atoms, 11,616 k-points, 800 eV cutoff): 28 s on 16 vCPUs (AMD EPYC).", "r²SCAN single point with electric field gradients (4 atoms, 4,608 k-points, 800 eV cutoff): 44 s on 4 vCPUs (AMD EPYC).", "r²SCAN single point (4 atoms, 2,268 k-points): 18 s on 4 vCPUs (AMD EPYC).", "Together these used 12 vCPU-minutes."]}}